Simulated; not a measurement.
{"material": "amorphous La₂Ti₂O₇ on InGaAs₂", "family": "amorphous insulators on silicon, germanium and other cubic channels", "design": {"channel": "InGaAs2", "host": "Ti", "guest": "La", "share": 0.5, "nitrogen": 0}, "what": "band alignment of amorphous La₂Ti₂O₇ and InGaAs₂(001), as the mean of 10 stacks", "method": "A stack is periodic, with two abrupt interfaces on InGaAs₂(001), and has no native oxide, interlayer, hydrogen or fixed charge. Both of the channel's faces end in Ga and In. The insulator has just enough extra anions to take the electrons of the faces' cut bonds. The channel is an unstrained, ordered cell of eight atoms, and not a random alloy. The insulator was melted and quenched between the faces by the learned potential PET-MAD, with every mass set to 25 u, under restraints that keep the channel whole, its back bonds free of anions, the anions apart and the film unpolarised. Then r²SCAN relaxed it for up to about eight steps at one k-point, with the channel's inner planes held, and lined up the two sides by the potentials at their atoms. The insulator's edges are medians over 6 cells of the glass alone, which PET-MAD quenched and r²SCAN relaxed. They are from PBE0 with 1/ε∞ of exact exchange, in one snapshot of PET-MAD's zero-point and 300 K vibrations. The channel's edges are HSE06's at r²SCAN's lattice, with the valence edge raised as spin–orbit coupling raises r²SCAN's. The code is our DFT code, but for the channel's lattice and spin–orbit shift and the glass's ε∞, which are VASP's. The optical permittivity is from r²SCAN in VASP.", "check_against_measurements": {"summary": "This method failed its check, against internal photoemission from one group on 12 channels and photoemission from seven groups on silicon. Between channels, a change in the insulator's conduction edge over the channel's valence edge was 0.68 eV off (root mean square), where 0.5 was allowed and predicting no change gives 0.70. A change of insulator was 0.69 eV off for electrons, against 0.64, and 0.87 for holes, against 0.92. Without silica, both were about twice as far off as predicting no change. Against internal photoemission, the conduction edges of insulators other than silica lay 0.5 eV too low on silicon, on average, and 0.5 eV too high on germanium. Barriers for holes were 0.7 eV too high on average, and Al₂O₃'s and HfO₂'s on silicon 0.9 to 2.3 eV too high. Nine of the alloy channels weren't compared, SiGe among them. The channel's gap, which the barrier for electrons subtracts, is unchecked, as are the density, the permittivity and the bonds.", "properties": {}}, "caveats": ["The potential feels no long-range field, and it sets where the ions near the interface end up, and so the interface's dipole. Melting eight pairs again in r²SCAN moved their mean barriers by up to 0.7 eV, and the standard errors leave that out.", "A stack has a gap if r²SCAN gives it over 0.3 eV at its one k-point. The others are averaged in, and the mean is unsound if they are the majority.", "By our own rule, a cell is partly crystallised if its cations' strongest Bragg peak is over half a perfect crystal's. Glassy ones have 0.15 to 0.4 of it, and some lie between.", "The hybrid's gaps of these glasses can miss those of real films by about 2 eV either way. Silica's is 9.9 eV against a measured 8.9 (Afanas'ev and Stesmans, 2000)."], "percent_of_stacks_with_a_gap": 100.0, "channel_gap_ev": 0.52, "values": {"electron_barrier_ev": 2.13, "hole_barrier_ev": 2.436, "insulator_gap_ev": 5.086, "density_g_cm3": 5.027, "optical_permittivity": 4.379}, "standard_errors_of_sampling": {"electron_barrier_ev": 0.12, "hole_barrier_ev": 0.125, "insulator_gap_ev": 0.129, "density_g_cm3": 0.051, "optical_permittivity": 0.046}, "standard_deviation_between_stacks_ev": 0.312, "with_the_glass_edges_from": {"r2scan": {"electron_barrier_ev": 1.51, "hole_barrier_ev": 1.703}, "hse06": {"electron_barrier_ev": 1.989, "hole_barrier_ev": 2.364}, "dielectric_dependent_pbe0_at_rest": {"electron_barrier_ev": 2.286, "hole_barrier_ev": 2.635}}, "partly_crystallised_but_counted_with_the_rest": {"stacks": "0 of 10", "cells_of_the_glass": "0 of 6"}, "definitions": "The barrier for holes is the channel's valence edge less the insulator's, and that for electrons is the insulator's conduction edge less the channel's. By our own rule, the glass's valence edge passes over one filled level for every 20 anions, which in oxides usually puts it 0.2 to 0.7 eV under the highest, and with nitrogen can put it further. Its conduction edge passes over up to as many empty levels that are spread over fewer than ten atoms.", "run_times": ["r²SCAN and HSE06 on the channel's crystal in our DFT code (8 atoms): 279 s on 16 vCPUs (AMD EPYC).", "melt, quench and vibrations of the glass with PET-MAD, 6 runs (99 atoms): 1,944 to 2,293 s each on 4 vCPUs (AMD EPYC).", "r²SCAN relaxation of the glass in our DFT code, 6 runs (99 atoms): 175 to 718 s each on 16 vCPUs (AMD EPYC, Intel Xeon).", "levels of the glass in our DFT code, once with HSE06 and twice with dielectric-dependent PBE0, 6 runs (99 atoms): 275 to 429 s each on 16 vCPUs (AMD EPYC, Intel Xeon).", "melt and quench of the insulator on the channel with PET-MAD, 10 runs (232 atoms): 532 to 1,101 s each on 16 vCPUs (AMD EPYC, Intel Xeon).", "r²SCAN relaxation of the stack in our DFT code, 10 runs (232 atoms): 402 to 1,232 s each on 16 vCPUs (AMD EPYC, Intel Xeon)."]}